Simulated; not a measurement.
{"formula": "La2Pt4CuSn3", "space_group": "P-4m2", "property": "relaxed structure and formation energy", "method": {"name": "r²SCAN", "program": "our DFT code", "known_error": "On alloys and other crystals with few anions or none in our tests, it missed measured formation enthalpies by 0.05 eV per atom and volumes by 1.5% on average. Its competing phases and elements may have used any of our builds. Put on one zero, their energies agreed within 0.13 meV per atom in nine of ten, but about one magnetic run in fifty ended in another state."}, "notes": ["A learned potential took the relaxation's first steps, and DFT finished it. No distortion of lower symmetry was looked for, except any that an order of spins or orbitals brings, so the crystal may be unstable against one.", "The values with spin–orbit coupling rest on a further run, with no atom moved. All the others leave it out. In our tests on six compounds, our DFT code and VASP differed by 0.01 eV per atom on average in the coupling's effect on the formation energy.", "The hull is built from a list of measured and predicted phases of these elements, in the same method. Most of those were relaxed by a learned potential and then loosely by DFT, which in a few left the potential's cell as it was.", "In our tests the cohesive energies of 22 transition metals missed by 0.4 eV per atom on average, and a compound carries its elements' errors in proportion.", "The states at the Fermi level are averaged over about 0.1 eV.", "A label such as Pt1 counts that element's sites, in the structure's order.", "The formation energy is relative to double hcp La, fcc Pt, fcc Cu and grey Sn.", "Our list of phases has no other structure of this formula, so none was compared.", "r²SCAN puts grey tin, the reference for Sn, about 0.1 eV per atom too far below white tin, the metal (against the real difference in Mehl et al., arXiv:2010.07168). So a metal's formation energy can be about 0.1 eV too high for each Sn atom, as our fit to measured intermetallics also finds, with a wide scatter. That changes its energy above the hull only where elemental Sn is a competing phase."], "structure": {"cell": {"a": 4.524, "c": 10.635}, "sites": [["La", "2g", 0, 0.5, 0.2601], ["Pt", "1a", 0, 0, 0], ["Pt", "1b", 0.5, 0.5, 0], ["Pt", "2g", 0, 0.5, 0.6247], ["Cu", "1c", 0.5, 0.5, 0.5], ["Sn", "1d", 0, 0, 0.5], ["Sn", "2g", 0, 0.5, 0.8684]], "relaxed_in": "r²SCAN", "before_relaxation": {"source": "a calculated one from the Alexandria database", "space_group": "P-4m2", "cell": {"a": 4.557, "c": 10.713}, "sites": [["La", "2g", 0, 0.5, 0.2612], ["Pt", "1a", 0, 0, 0], ["Pt", "1b", 0.5, 0.5, 0], ["Pt", "2g", 0, 0.5, 0.626], ["Cu", "1c", 0.5, 0.5, 0.5], ["Sn", "1d", 0, 0, 0.5], ["Sn", "2g", 0, 0.5, 0.8689]]}}, "values": {"formation_energy_eV_per_atom": -0.875, "energy_above_hull_meV_per_atom": 54, "cohesive_energy_eV_per_atom": 5.3, "band_gap_eV": 0.0, "states_at_fermi_level_per_eV_per_atom": 0.47, "unenhanced_sommerfeld_coefficient_mJ_per_K2_per_mol_of_atoms": 1.11, "density_g_per_cm3": 11.27, "volume_Å3_per_atom": 21.77, "magnetic_order": "none", "formation_energy_with_spin_orbit_eV_per_atom": -0.85, "band_gap_with_spin_orbit_eV": 0.0, "states_at_fermi_level_with_spin_orbit_per_eV_per_atom": 0.49, "dimensions_of_bonding": 3, "is_polar": false, "nearest_neighbours_Å": {"Pt–Sn": 2.59, "Pt–Cu": 2.62, "La–Cu": 3.41}, "neighbours": {"La": "2 Cu at 3.41 Å, 6 Sn (2 at 3.41 and 4 at 3.48 Å) and 8 Pt (4 at 3.43 and 4 at 3.57 Å) [1 more Sn at 4.17 Å]", "Pt1 and Pt2": "4 Sn at 2.66 Å, 4 Pt at 3.20 Å and 4 La at 3.57 Å", "Pt3": "3 Sn (1 at 2.59 and 2 at 2.62 Å), 2 Cu at 2.62 Å and 4 La at 3.43 Å", "Cu": "4 Pt at 2.62 Å, 4 Sn at 3.20 Å and 4 La at 3.41 Å [distorted cuboctahedron]", "Sn1": "4 Pt at 2.62 Å, 4 Cu at 3.20 Å and 4 La at 3.41 Å [distorted cuboctahedron]", "Sn2": "5 Pt (1 at 2.59 and 4 at 2.66 Å) and 4 La at 3.48 Å [1 more La at 4.17 Å]"}, "lowest_mixture_of_other_formulas": [{"formula": "LaPt2Sn2", "space_group": "P2_1/c", "share_of_atoms": 0.74, "formation_energy_eV_per_atom": -0.991, "structure_is_by_analogy": true}, {"formula": "LaPt2Cu3", "space_group": "Cmmm", "share_of_atoms": 0.2, "formation_energy_eV_per_atom": -0.632, "structure_is_by_analogy": true}, {"formula": "La7Pt16", "space_group": "I-42m", "share_of_atoms": 0.048, "formation_energy_eV_per_atom": -1.148, "structure_is_by_analogy": true}, {"formula": "LaPtSn", "space_group": "P-62m", "share_of_atoms": 0.013, "formation_energy_eV_per_atom": -1.159, "structure_is_from": "the Materials Project"}], "energy_above_that_mixture_meV_per_atom": 54}, "notes_on_the_results": {"notes": ["No lower state came from starting with parallel or opposed spins."]}, "run_times": {"relaxation_and_ground_state": ["The learned potential PET-MAD, first guess at the structure, which DFT may not use (10 atoms): 14 s on 4 vCPUs (AMD EPYC).", "Our DFT code, r²SCAN single point, 8 runs: from 14 s (10 atoms, 144 k-points, light settings) to 61 s (20 atoms, 72 k-points, spin-polarised, light settings) on 4 vCPUs (AMD EPYC), summing to 3.5 min.", "Our DFT code, r²SCAN single point, 2 runs (20 atoms, 72 k-points, spin-polarised, light settings): 27 to 34 s each on 16 vCPUs (AMD EPYC).", "Our DFT code, r²SCAN relaxation (10 atoms, 192 k-points, 5 steps): 14 s on 16 vCPUs (AMD EPYC).", "Our DFT code, r²SCAN single point with band energies (10 atoms, 196 k-points, bands at 121 k-points): 15 s on 16 vCPUs (AMD EPYC).", "Our DFT code, r²SCAN single point with density of states (10 atoms, 147 k-points, 1,176-point k-mesh for the density of states): 15 s on 16 vCPUs (AMD EPYC).", "Our DFT code, r²SCAN+SOC single point with density of states (10 atoms, 147 k-points, 1,176-point k-mesh for the density of states): 43 s on 16 vCPUs (AMD EPYC).", "Together these used 54 vCPU-minutes."]}}